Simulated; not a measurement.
{"formula": "CdCr2Se4", "space_group": "Fd-3m", "property": "relaxed structure and ground state", "method": {"name": "r²SCANh", "program": "dft", "in_general": "The crystal is relaxed with density functional theory in a plane-wave PAW code, using r²SCANh, a hybrid of r²SCAN with a tenth of exact exchange, with spin. DFT starts from a learned potential's guess (PET-MAD or PET-OMat) where that lies near the starting structure, and from the starting structure too where the guess goes far. A few collinear magnetic orders are tried wherever a moment survives, and the relaxation keeps the starting symmetry unless such an order lowers it. All this is at 0 K, for perfectly ordered crystals, without zero-point energy, spin–orbit coupling, a Hubbard U or long-range dispersion forces. Here r²SCAN relaxes each crystal first and searches its magnetic orders. r²SCANh then relaxes it again on a coarser k-mesh, and its energy is corrected to the usual mesh by the change that r²SCAN shows between the two. That leaves an error of about 2 meV per atom in an insulator, and up to 20 in a metal. Where both functionals give a crystal no moments and a gap of over 0.15 eV, and r²SCAN shows that the coarser mesh displaces its structure, that is corrected in the same way."}, "caution": "Some of these results are doubtful; see the notes after them.", "values": {"volume_Å3_per_atom": 22.5, "density_g_per_cm3": 5.61, "formation_energy_eV_per_atom": -0.912, "band_gap_eV": 1.36, "least_direct_gap_eV": 1.72, "magnetic_order": "ferromagnetic", "net_spin_moment_μB_per_formula_unit": 6.0, "largest_atomic_spin_moment_μB": 3.01}, "structure": {"origin_choice": 2, "cell": {"a": 10.801}, "sites": [["Cd", "8a", 0.125, 0.125, 0.125], ["Cr", "16d", 0.5, 0.5, 0.5], ["Se", "32e", 0.2645, 0.2645, 0.2645]], "relaxed_in": "r²SCANh", "starting_structure": "a measured one from the Crystallography Open Database", "before_relaxation": {"space_group": "Fd-3m", "origin_choice": 2, "cell": {"a": 10.74}, "sites": [["Cd", "8a", 0.125, 0.125, 0.125], ["Cr", "16d", 0.5, 0.5, 0.5], ["Se", "32e", 0.2644, 0.2644, 0.2644]]}}, "measured": ["Measured at an unlisted temperature: a = 10.740 Å (Raccah et al., Journal of Applied Physics, 1966; COD 9012053). The relaxed volume is 1.7% larger. In the measured cell, the relaxed fractional coordinates put every atom within 0.01 Å of its measured place."], "notes_on_the_results": {"notes": ["Relaxed CdCr₂Se₄: space group Fd-3m, 14 atoms in the primitive cell, 22.50 Å³ per atom, 5.61 g/cm³", "Neighbours: Cd has 4 Se at 2.61 Å [CdSe₄ tetrahedron]. Cr has 6 Se at 2.55 Å [CrSe₆ octahedron, angles 83 to 97°]. Se has 3 Cr at 2.55 Å and 1 Cd at 2.61 Å. The shortest Cr–Cr distance is 3.82 Å.", "Formation energy: −0.912 eV per atom, from hcp Cd (space group P6_3/mmc), antiferromagnetic bcc Cr (space group Im-3m) and trigonal Se (space group P3_121).", "Magnetism: ferromagnetic, with a net moment of 6.00 μB per formula unit (μ₀M = 0.444 T). The moments within atomic spheres, whose radii are about 0.4 of each atom's shortest bond and so grow with it, are Cr 3.01, Se −0.12 μB. r²SCAN searched the magnetic orders from six collinear starts, and its best with opposed spins was then relaxed in r²SCANh too. In r²SCANh that lies 16.7 meV per Cr above parallel spins. In r²SCAN itself, the best order with opposed spins lies 17.1 meV per Cr above parallel spins.", "r²SCAN had relaxed the crystal to 22.56 Å³ per atom.", "In our tests HSE06 gave gaps of over 1 eV to several magnetic chalcogenides of V to Ni that may really be metals. So this one's gap may be false too, and its energy and structure are less sure than usual.", "Band gap (r²SCANh): 1.36 eV, indirect, from Γ to a point near k = (0.86, 0, 0). Both edges belong to the majority spin. The least direct gap within one spin is 1.72 eV, at Γ. On this structure r²SCAN's gap is 0.88 eV, and its least direct gap within one spin is 1.08 eV. Here k is in the reciprocal axes of the conventional cell."], "on_the_method": {"caveats": ["In our tests HSE06 gave gaps of over 1 eV to several magnetic chalcogenides of V to Ni that may really be metals. So this one's gap may be false too, and its energy and structure are less sure than usual."]}}, "run_times": {"this_calculation": ["r²SCAN single point, 9 runs: from 16 s (14 atoms, 4×4×4 k-mesh, light settings) to 2.5 min (28 atoms, 16 k-points, spin-polarised) on 4 vCPUs (Intel Xeon), summing to 7.9 min.", "r²SCAN single point, 5 runs (28 atoms, spin-polarised): from 29 s to 2.0 min (both of those: 32 k-points, light settings) on 16 vCPUs (Intel Xeon), summing to 5.2 min.", "r²SCAN relaxation, 2 runs (spin-polarised): 1.9 min (14 atoms, 4×4×4 k-mesh, 6 steps) and 11 min (28 atoms, 64 k-points, 5 steps) on 16 vCPUs (Intel Xeon).", "r²SCANh single point, 4 runs (14 atoms, spin-polarised): from 46 s (3×3×3 k-mesh) to 3.2 min (32 k-points) on 16 vCPUs (Intel Xeon), summing to 7.5 min.", "r²SCANh single point, 2 runs (28 atoms, 16 k-points, spin-polarised): 3.1 to 3.5 min each on 32 vCPUs (AMD EPYC).", "PBEsol+U single point, 18 runs (spin-polarised): from 13 s (14 atoms, 2×2×2 k-mesh) to 1.7 min (28 atoms, 4 k-points) on 4 vCPUs (Intel Xeon), summing to 12 min.", "PBEsol+U search for the lowest filling of the orbitals, 3 runs (spin-polarised, light settings): from 17 s (14 atoms, 2×2×2 k-mesh) to 43 s (28 atoms, 4 k-points) on 4 vCPUs (Intel Xeon), summing to 78 s.", "r²SCANh relaxation (14 atoms, 32 k-points, spin-polarised, 4 steps): 4.8 min on 16 vCPUs (Intel Xeon).", "r²SCANh relaxation (28 atoms, 16 k-points, spin-polarised, 4 steps): 10 min on 32 vCPUs (AMD EPYC).", "r²SCAN single point with band energies (14 atoms, 5×5×5 k-mesh, bands at 33 k-points, spin-polarised): 19 s on 16 vCPUs (Intel Xeon).", "r²SCAN single point with band energies (14 atoms, 5×5×5 k-mesh, bands at 12 k-points, spin-polarised): 98 s on 4 vCPUs (Intel Xeon).", "r²SCANh single point with band energies, 2 runs (14 atoms, 3×3×3 k-mesh, bands at 2 k-points, spin-polarised): 76 s to 2.9 min each on 16 vCPUs (Intel Xeon).", "Together these used 20 vCPU-hours."]}}